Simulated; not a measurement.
{"what": "the Al 2p XPS line, atom by atom", "series": ["the Al 2p line in this stack, by the atom's bonds and depth, with typical atoms of the commonest and the most unlike bondings", "the core lines of Al₀.₂₅Ga₀.₇₅N on GaN(0001) and of stacks of the same bonding, by the barrier's share of Al"], "stack": "Al₀.₂₅Ga₀.₇₅N on GaN(0001)", "model": "The clean cell has 320 atoms and is 12.7 × 11.0 Å in the plane. It repeats 13 Å of GaN and 13 Å of Al₀.₂₅Ga₀.₇₅N, with no vacuum. The cell is a coherent (0001) superlattice of 13 Å of GaN and 13 Å of Al₀.₂₅Ga₀.₇₅N, with GaN's r²SCAN lattice constant in the plane (a = 3.184 Å). The Al₀.₂₅Ga₀.₇₅N is stretched by 0.7%. An alloy is ordered, so that each site's four neighbours have their sublattice's mean composition, and its band edges differ somewhat from a random one's. The stack has no carriers to screen its interfaces' polarisation charges, so each layer has a field, and there is no electron gas. It was built from the ideal lattices, and r²SCAN relaxed its atoms and its period.", "method": "XPS binding energies by ΔSCF in VASP 6.6.1, with plane waves to 420 eV and PAW potentials, in the screened hybrid HSE06, the meta-GGA r²SCAN and the GGA PBEsol, each self-consistent. A binding energy is the total energy with one core electron taken from one atom, less the ground state's, with the atoms held. The valence electrons relax about the hole. The hole is spherical and has no spin, and the other core electrons are frozen, so there are no multiplets, spin–orbit splittings, satellites or widths. The structures were relaxed beforehand in our DFT code's HSE06. The runs have the one k-point (¼, ¼, ¼). The electron leaves the cell, and the hole's periodic images are removed by this study's own solution of Komsa and Pasquarello's model, with the layers' calculated optical permittivities. That leaves a lone hole at its nearest interface, with the thick layer on each side going on for ever, and with any layer of under 8.5 Å between them as it is. No layer has free carriers. The PAW files are Al_GW, Ga_d and N. VASP's warning from BRMIX comes once, as a charged cell's run starts from neutral atoms' densities, and is harmless there. Where mixing didn't settle, a run went on by direct minimisation, and any error from FEXCP is that first try's.", "known_errors": "Against measurements, this study's HSE06 values (r²SCAN's at metals) were off on average by 0.32 eV (28.4%) in 55 shifts of atoms at interfaces or defects (with the right sign in 50 of the 51 of 0.3 eV or more), 0.33 eV (12.1%) in 16 shifts between layers (with the right sign in 16 of the 16 of 0.3 eV or more) and 0.42 eV (42% of a typical shift of 1 eV) in 38 lines counted from another element's or from a metal's Fermi level. Our marks are 25% with nine right signs in ten for each of the first two groups, and 0.5 eV for the third. By those, the first misses. Without GeO₂'s values, whose miss led us to change Ge's PAW file, the first group was 0.29 eV (26.6%) off, and the first misses. 49 more measured values have no calculated one. A measured peak's assignment to a bonding is itself often inferred, and some were measured on another shell, as Ga's and Ge's 3d. As a test of the frozen core, HSE06's shifts between gas molecules were set against all-electron ΔSCF in PySCF: Al 2p was, on average over 2 shifts, 0.15 eV (12%) off. In r²SCAN, a cell of twice the area moved six shifts in three clean stacks by up to 0.04 eV (4% of a shift of 1 eV), and a 4 × 4 mesh of k-points by up to 0.01. A shift between two layers includes this model's interface dipole. Its error can only be judged from the band offsets, which have the functional's own error too.", "conventions": "A shift is positive where the binding energy is higher, and counts from a layer's mean line in the clean stack: Al 2p from that of the Al₀.₂₅Ga₀.₇₅N. A mean line is that of the layer's regular inner atoms, with their mean initial state and the mean screening of up to three of them. A shift's initial-state part is that of the core's Kohn–Sham level in the ground state, and its final-state part is the rest, which comes from how the hole is screened. Each binding energy is calculated as a difference from the same line in a gas, and put on an absolute scale by the measured Al 2p at 79.33 eV in Al(C₅H₇O₂)₃ (as given in Schaaf, Lawrence Berkeley Laboratory preprint LBL-4176, 1975, on an old scale that is probably about 0.2 eV low). A shift uses no measured value. The valence edge of GaN is its bulk's, at the layer's middle in the clean stack, in each functional's own bands, and a crystal's includes spin–orbit coupling. Its distance from this cell's last filled level is our DFT code's, with r²SCAN's for PBEsol. A measurement from the Fermi level is higher by that level's height over the edge. An IAO charge is an atom's charge in our DFT code's intrinsic atomic orbitals, in HSE06, without the hole. Atoms keep their numbers in the clean stack. A depth counts from the plane that divides two layers, which an interface's own atoms can lie on either side of. Interface 1 is the Ga face, (0001), of GaN under Al₀.₂₅Ga₀.₇₅N. Interface 2 is the N face, (000-1), of GaN against Al₀.₂₅Ga₀.₇₅N.", "mean_lines": [{"line": "Al 2p", "layer": "Al₀.₂₅Ga₀.₇₅N", "inner_atoms": 12, "of_which_a_hole_counts_in_the_mean": 1, "shift_eV": "the zero", "Al 2p binding energy from the valence edge of GaN, eV": {"HSE06": 71.57, "r²SCAN": 72.12, "PBEsol": 72.41}, "standard_deviation_of_their_initial_state_shifts_in_PBEsol_eV": 0.02, "slope_of_the_layer's_initial_state_shifts_along_z_in_PBEsol_eV_per_nm": -0.09, "part of the line that is screening by the other layers, in the continuum model, eV": 0.0}], "atoms_with_a_hole": [{"atom": "Al244", "place": "6.1 Å into the Al₀.₂₅Ga₀.₇₅N from interface 2", "bonds_angstrom": {"N260": 1.89, "N240": 1.899, "N232": 1.899, "N236": 1.899}, "iao_charge": 1.08, "Al 2p shift, eV": {"HSE06": -0.01, "r²SCAN": -0.01, "PBEsol": -0.01}, "parts_of_PBEsol's_shift_eV": {"initial_state": -0.01, "final_state": 0.0}}, {"atom": "Al306", "place": "1.0 Å into the Al₀.₂₅Ga₀.₇₅N from interface 2", "bonds_angstrom": {"N294": 1.899, "N302": 1.9, "N298": 1.9, "N2": 1.9}, "iao_charge": 1.08, "Al 2p shift, eV": {"HSE06": -0.02, "r²SCAN": -0.02, "PBEsol": -0.02}, "parts_of_PBEsol's_shift_eV": {"initial_state": -0.02, "final_state": 0.0}}], "agreement_of_the_functionals_on_those_shifts": {"margin": 0.1, "all methods": {"on_each_atom's_sign": {"agree": 0, "disagree": 0, "too_close_to_tell": 2}, "on_each_pair's_order": {"agree": 0, "disagree": 0, "too_close_to_tell": 1}}, "r²SCAN against HSE06": {"on_each_atom's_sign": {"agree": 0, "disagree": 0, "too_close_to_tell": 2}, "on_each_pair's_order": {"agree": 0, "disagree": 0, "too_close_to_tell": 1}, "mean_difference": 0.0, "mean_absolute_difference_as_percent_of_the_mean_size": null, "mean_absolute_difference_in_changes_between_atoms_as_percent_of_their_mean_size": null}, "PBEsol against HSE06": {"on_each_atom's_sign": {"agree": 0, "disagree": 0, "too_close_to_tell": 2}, "on_each_pair's_order": {"agree": 0, "disagree": 0, "too_close_to_tell": 1}, "mean_difference": 0.0, "mean_absolute_difference_as_percent_of_the_mean_size": null, "mean_absolute_difference_in_changes_between_atoms_as_percent_of_their_mean_size": null}}, "PBEsol's initial-state shifts of all the Al atoms, with no hole": [{"layer": "Al₀.₂₅Ga₀.₇₅N", "bonded_to": "four N", "atoms": 20, "mean_eV": 0.01, "range_eV": [-0.02, 0.06]}], "median minutes for one hole on 32 CPUs, with each functional starting from the last one's orbitals": {"PBEsol": 12.9, "r²SCAN": 8.3, "HSE06": 114.5}, "run_times": ["single points of the ground state in VASP, in PBEsol, then r²SCAN, then HSE06 (320 atoms): 9,010 s on 32 vCPUs (AMD EPYC).", "single points with a core hole in VASP, in PBEsol, then r²SCAN, then HSE06, 2 runs (320 atoms): 7,552 to 8,738 s each on 32 vCPUs (AMD EPYC)."]}